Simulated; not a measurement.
{"formula": "C11H12N2S", "space_group": "P-1", "property": "spin–orbit splittings at the band edges", "method": {"name": "r²SCAN with spin–orbit coupling", "program": "dft", "known_error": "In our tests on 11 semiconductors with no atom heavier than tellurium, r²SCAN's split-off energies were typically 5% under the measured ones (in Carrier and Wei, arXiv:cond-mat/0403409), while its gaps are usually too narrow, and its spin splittings have had only one test against measurement (Sakano et al., arXiv:1205.3005)."}, "notes": ["The bands, and so the gap, were made self-consistent with spin–orbit coupling, with no atom moved.", "The crystal has an inversion, which with time reversal keeps every level twofold, so no band's spins are split.", "Coordinates of k are in the reciprocal axes of the conventional cell.", "The remaining notes are on the crystal's structure and ground state.", "In a crystal of molecules, the gap in r²SCAN+rVV10 was typically 35 to 45% narrower than by G₀W₀ in our tests."], "structure": {"cell": {"a": 6.514, "b": 8.262, "c": 9.303, "alpha": 89.72, "beta": 72.7, "gamma": 80.51}, "sites": [["C", "2i", 0.0418, 0.3295, 0.2924], ["C", "2i", 0.0685, 0.3515, 0.1394], ["C", "2i", 0.0828, 0.0631, 0.7958], ["C", "2i", 0.0756, 0.706, 0.4713], ["C", "2i", 0.1265, 0.9271, 0.2469], ["C", "2i", 0.2266, 0.3025, 0.3449], ["C", "2i", 0.2732, 0.2571, 0.6029], ["C", "2i", 0.2829, 0.0866, 0.667], ["C", "2i", 0.2793, 0.344, 0.0441], ["C", "2i", 0.4383, 0.2972, 0.2506], ["C", "2i", 0.4605, 0.3179, 0.0989], ["H", "2i", 0.057, 0.1532, 0.8882], ["H", "2i", 0.0714, 0.6265, 0.903], ["H", "2i", 0.1048, 1.0098, 0.3434], ["H", "2i", 0.1153, 0.9416, 0.8401], ["H", "2i", 0.2032, 0.3525, 0.6934], ["H", "2i", 0.2565, 0.9617, 0.1531], ["H", "2i", 0.3122, -0.0063, 0.5761], ["H", "2i", 0.3064, 0.3607, 0.9245], ["H", "2i", 0.4253, 0.0648, 0.7083], ["H", "2i", 0.3786, 0.6817, 0.9794], ["H", "2i", 0.4365, 0.2791, 0.5424], ["H", "2i", 0.4226, 0.7184, 0.7062], ["N", "2i", 0.1462, 0.2819, 0.4972], ["N", "2i", 0.1448, 0.6773, 0.5904], ["S", "2i", 0.2448, 0.723, 0.2898]], "relaxed_in": "r²SCAN+rVV10", "starting_structure": "a measured one from the Crystallography Open Database"}, "values": {"r²SCAN_gap_without_the_coupling_eV": 3.62, "r²SCAN_gap_with_the_coupling_eV": 3.62, "valence_top_at": "zone-boundary point k = (0.5, 0, 0)", "conduction_bottom_at": "near k = (0.26, 0.48, −0.06)", "valence_spin_splitting_meV": 0, "valence_spin_splitting_coefficient_α_eV_Å": 0, "conduction_spin_splitting_meV": 0, "conduction_spin_splitting_coefficient_α_eV_Å": 0}, "ground_state": {"method": "r²SCAN+rVV10", "program": "dft", "energy_above_hull_meV_per_atom": 162, "magnetic_order": "none"}, "notes_on_the_results": {"notes": ["Without the coupling, neither edge is a threefold level that lies clear of the other bands, so no split-off energy is given.", "The remaining notes are on the crystal's structure and ground state.", "Its volume ends 6% smaller than in the measured structure from which it began. The calculation leaves out thermal and zero-point expansion."]}, "run_times": {"this_property": ["r²SCAN single point, 2 runs (52 atoms): 7 s (24 k-points) and 16 s (90 k-points) on 16 vCPUs (AMD EPYC).", "r²SCAN single point with band energies, 3 runs (52 atoms, 24 k-points): from 12 s (bands at 30 k-points) to 19 s (bands at 92 k-points) on 16 vCPUs (AMD EPYC), summing to 49 s.", "r²SCAN+SOC single point with band energies (52 atoms, 24 k-points, with a search for the band edges over many further k-points): 18 s on 16 vCPUs (AMD EPYC).", "Together these used 24 vCPU-minutes."]}}